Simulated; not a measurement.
{"material": "amorphous SiO₂/largely crystalline HfO₂ with an oxide layer of 75% Rb and 25% Ge", "family": "dipole layers between amorphous silica and largely crystalline hafnia", "design": {"dopant": "Rb", "codopant": "Ge", "share": 25}, "added_cations_1e14_per_cm2": {"Ge": 1.81, "Rb": 5.44}, "method": "Learned potentials made this structure. NEP89 quenched the two films, and PET-MAD relaxed them, and then, with every mass set to 25 u, melted the middle of the stack at 5000 K, held it at 3200 K for 4.5 ps, cooled it to 1400 K in 9 ps and then to 100 K, and relaxed it. r²SCAN at 500 eV (PAW, Γ point, dipole correction) then relaxed it for up to 12 steps, towards 0.12 eV/Å. Atoms tagged 0 stayed where the potentials put them, and those tagged 2 moved as one body. The undoped stacks' and crystalline oxides' values were calculated beforehand in the DFT code, with the same PAW files. A threshold shift is the vacuum step of a blank, which is the same stack with a layer of HfO₂, less this stack's.", "check_against_measurements": "This method missed its check: for six elements, differences between mean shifts were 0.32 V off, where 0.25 was allowed and predicting no change gives 0.44. That supports a large change's direction, and not its size. The other quantities are unchecked. No measured shift was compared for Ge. No measured shift was compared for Rb.", "limits": "There is no silicon channel, gate metal or fixed charge, and the layer was put at the interface by hand. The potentials have no explicit long-range electrostatics. PET-MAD's energies favour large dipoles more than r²SCAN's do, so it probably exaggerates differences between layers. The slab's free faces can set its gap. The melt's height is fixed by an assumed volume for each oxide, which the added thickness mostly repeats.", "note": "This is one small glass. Its step scatters from glass to glass by 0.6 to 1.2 V, depending on the layer, so only the mean of many is a prediction. A state's shares are as the DFT code divides it among the atoms, and another division would give other shares.", "zero_of_the_shifts": "The blank only adds HfO₂ to HfO₂, which should shift nothing, yet its vacuum step lies 0.26 ± 0.05 V from that of the stack with no layer, for an unknown cause. So the zero of these shifts is unsure by about that much, and those from the blank were mostly more negative than the measured ones.", "threshold_shift_of_all_cells_V": {"mean": -1.638, "standard_error": 0.102, "cells": 123, "mean_from_the_stack_with_no_layer": -1.373}, "r2SCAN": {"vacuum_step_hafnia_less_silica_eV": -0.327, "slab_gap_eV": 3.51, "highest_filled_state_shares": {"O": 0.92, "Si": 0.0, "Hf": 0.05, "Rb": 0.03, "Ge": 0.0}, "lowest_empty_state_shares": {"O": 0.56, "Si": 0.08, "Hf": 0.06, "Rb": 0.24, "Ge": 0.06}, "threshold_shift_V": -1.042, "largest_force_left_eV_per_angstrom": 0.596, "dopants": {"Ge": {"effective_coordination_number": 3.97, "oxygen_bond_angstrom": 1.752, "share_of_its_oxygens_on_Si": 0.43, "share_of_its_oxygens_on_Hf": 0.43}, "Rb": {"effective_coordination_number": 4.9, "oxygen_bond_angstrom": 2.872, "share_of_its_oxygens_on_Si": 0.52, "share_of_its_oxygens_on_Hf": 0.44}}, "Si_O_Si_bridges": 45, "oxygens_on_one_Si": 6, "O_O_bonds": 0}, "structure_from_the_learned_potentials": {"cell_angstrom": [10.5, 10.5, 29.0], "elements": "O O Si O O O O Si Si O O Si O O O Si O O Si Si Si O O Si O O O Si O O Si Si O O O O O Si Si O O O Si Si O O Si O O Si O O O O O O O O O Si O Si Si O O O O Si Si O O Si Hf O O O Hf Hf O O O Hf O Hf O Hf Hf O O Hf Hf O O O O Hf O O O O Hf Hf O Hf Hf O O O O O O O O O Hf Hf Hf Hf O O O O O Hf O O Hf O O O O Hf O O O Hf Hf O O O Hf O O O Rb O O Rb O Ge Ge Rb O Rb O O Rb O Rb", "tags": "100010111010110001101101111100110011101101010001000101011110010100001000112212121111212222222122211212122112112211121222122111111112122211221221111111111111111", "positions_angstrom": [[10.04, 3.287, 9.573], [0.514, 7.755, 7.832], [7.578, 5.099, 5.871], [5.448, 2.96, 7.225], [9.408, 1.027, 10.955], [6.96, 9.418, 5.654], [8.372, 7.412, 11.521], [8.812, 1.186, 12.473], [2.611, 0.556, 9.246], [1.35, 4.02, 5.286], [0.044, 8.006, 13.62], [0.034, 3.964, 6.271], [1.232, 1.276, 9.623], [2.178, 9.161, 12.608], [3.249, 5.728, 5.517], [6.077, 6.374, 8.124], [7.47, 6.648, 5.297], [9.726, 6.647, 9.468], [10.139, 1.754, 9.665], [3.808, 7.034, 6.281], [5.932, 2.809, 10.571], [7.108, 1.842, 9.946], [5.039, 7.69, 5.452], [5.873, 0.334, 11.883], [1.652, 6.693, 11.94], [6.172, 10.076, 10.485], [4.741, 9.826, 12.557], [5.641, 5.667, 11.153], [6.71, 7.757, 7.558], [0.316, 5.029, 7.462], [7.315, 0.138, 9.449], [0.93, 8.137, 12.27], [4.504, 6.445, 7.655], [2.979, 3.756, 7.358], [5.205, 1.83, 11.688], [3.198, 0.126, 10.693], [9.136, 2.555, 13.139], [4.164, 3.02, 8.182], [9.204, 8.029, 10.27], [8.291, 5.873, 13.805], [4.05, 3.232, 5.034], [1.928, 6.116, 9.402], [5.555, 2.891, 5.619], [7.636, 6.997, 12.945], [9.461, 0.794, 8.465], [3.743, 1.508, 8.59], [9.966, 0.881, 6.935], [8.361, 9.27, 9.572], [0.534, 10.145, 6.623], [2.902, 4.169, 5.766], [2.411, 9.718, 8.362], [6.128, 6.276, 9.726], [6.595, 4.036, 5.106], [6.378, 4.201, 11.329], [0.008, 2.388, 6.658], [7.696, 8.437, 13.846], [6.096, 6.631, 12.394], [3.52, 8.022, 10.69], [0.096, 8.629, 10.969], [0.559, 6.25, 8.473], [9.084, 4.483, 5.705], [3.476, 9.352, 11.616], [1.488, 8.949, 7.276], [4.812, 3.512, 9.581], [8.576, 0.774, 6.125], [6.12, 1.372, 5.443], [6.996, 5.216, 7.406], [7.029, 0.372, 6.38], [2.775, 6.556, 10.734], [2.605, 8.134, 6.39], [6.599, 0.377, 8.004], [6.583, 7.89, 5.933], [1.737, 1.989, 18.668], [0.272, 9.028, 19.964], [6.543, 5.492, 23.958], [1.624, 0.244, 22.152], [4.37, 3.755, 19.829], [2.735, 8.991, 22.434], [8.229, 1.99, 20.291], [9.401, 3.742, 21.954], [1.698, 9.104, 16.477], [1.797, 5.431, 18.313], [3.12, 7.303, 18.288], [9.69, 3.737, 19.788], [4.101, 1.994, 23.922], [1.806, 8.877, 18.547], [0.149, 0.24, 23.539], [4.154, 0.244, 21.958], [9.35, 1.993, 23.913], [2.738, 1.993, 22.443], [7.985, 5.491, 22.43], [9.348, 5.496, 23.909], [6.545, 8.987, 23.959], [8.219, 0.264, 18.341], [1.292, 1.992, 23.966], [5.4, 0.238, 23.543], [4.152, 3.741, 21.959], [3.064, 3.568, 18.307], [9.743, 0.026, 13.199], [6.87, 3.739, 22.151], [4.396, 7.218, 19.821], [5.398, 7.238, 23.536], [8.312, 7.21, 18.32], [5.399, 3.74, 23.544], [7.987, 1.99, 22.436], [8.248, 5.473, 20.29], [7.274, 0.582, 12.657], [1.621, 3.742, 22.153], [3.057, 5.468, 20.196], [5.544, 8.985, 20.081], [9.399, 7.24, 21.947], [6.871, 0.24, 22.149], [0.539, 3.639, 18.206], [5.849, 7.227, 18.234], [6.943, 1.983, 18.736], [0.146, 3.741, 23.542], [6.977, 8.995, 18.697], [2.735, 5.493, 22.436], [1.291, 5.494, 23.96], [9.403, 0.245, 21.951], [8.238, 9.005, 20.277], [4.149, 7.239, 21.952], [6.544, 1.988, 23.962], [4.358, 0.226, 19.822], [2.983, 2.0, 20.315], [0.27, 1.922, 20.066], [9.608, 0.215, 19.811], [0.254, 5.436, 19.984], [5.805, 3.745, 18.236], [0.599, 7.201, 18.287], [9.56, 9.666, 15.77], [0.146, 7.241, 23.534], [1.211, 1.467, 15.752], [1.618, 7.242, 22.142], [4.101, 8.989, 23.909], [7.985, 8.99, 22.428], [6.991, 5.488, 18.724], [0.404, 0.298, 18.076], [6.869, 7.241, 22.141], [1.293, 8.988, 23.959], [9.722, 7.193, 19.803], [9.35, 8.992, 23.904], [4.1, 5.494, 23.914], [2.945, 0.277, 18.389], [9.438, 3.245, 15.646], [5.567, 5.484, 20.111], [2.0, 5.426, 16.427], [3.665, 7.502, 15.44], [8.269, 3.739, 18.297], [0.614, 10.455, 16.294], [9.261, 9.162, 14.112], [3.512, 3.324, 15.685], [3.99, 5.568, 11.162], [9.522, 4.713, 11.634], [3.036, 8.975, 20.279], [5.506, 1.989, 20.113], [1.545, 1.583, 12.732], [5.782, 0.244, 18.257], [9.975, 6.597, 15.913]]}, "structure_after_r2SCAN": {"cell_angstrom": [10.5, 10.5, 29.0], "elements": "O O Si O O O O Si Si O O Si O O O Si O O Si Si Si O O Si O O O Si O O Si Si O O O O O Si Si O O O Si Si O O Si O O Si O O O O O O O O O Si O Si Si O O O O Si Si O O Si Hf O O O Hf Hf O O O Hf O Hf O Hf Hf O O Hf Hf O O O O Hf O O O O Hf Hf O Hf Hf O O O O O O O O O Hf Hf Hf Hf O O O O O Hf O O Hf O O O O Hf O O O Hf Hf O O O Hf O O O Rb O O Rb O Ge Ge Rb O Rb O O Rb O Rb", "tags": "100010111010110001101101111100110011101101010001000101011110010100001000112212121111212222222122211212122112112211121222122111111112122211221221111111111111111", "positions_angstrom": [[10.026, 3.214, 9.708], [0.514, 7.755, 7.832], [7.578, 5.099, 5.871], [5.448, 2.96, 7.225], [9.489, 0.905, 11.069], [6.96, 9.418, 5.654], [8.274, 7.314, 11.411], [8.859, 1.054, 12.597], [2.624, 0.543, 9.254], [1.35, 4.02, 5.286], [0.021, 7.775, 13.55], [0.034, 3.964, 6.271], [1.238, 1.244, 9.641], [2.14, 9.105, 12.564], [3.249, 5.728, 5.517], [6.077, 6.374, 8.124], [7.47, 6.648, 5.297], [9.727, 6.604, 9.445], [10.132, 1.678, 9.738], [3.808, 7.034, 6.281], [5.967, 2.752, 10.559], [7.162, 1.788, 9.955], [5.039, 7.69, 5.452], [5.889, 0.274, 11.876], [1.661, 6.616, 11.884], [6.198, 10.016, 10.481], [4.737, 9.791, 12.546], [5.594, 5.58, 11.105], [6.71, 7.757, 7.558], [0.316, 5.029, 7.462], [7.322, 0.098, 9.44], [0.921, 8.041, 12.241], [4.504, 6.445, 7.655], [2.979, 3.756, 7.358], [5.216, 1.76, 11.637], [3.212, 0.075, 10.684], [9.24, 2.404, 13.285], [4.164, 3.02, 8.182], [9.174, 7.972, 10.245], [8.134, 5.861, 13.716], [4.05, 3.232, 5.034], [1.949, 6.109, 9.346], [5.555, 2.891, 5.619], [7.488, 6.963, 12.83], [9.461, 0.794, 8.465], [3.743, 1.508, 8.59], [9.966, 0.881, 6.935], [8.38, 9.244, 9.535], [0.534, 10.145, 6.623], [2.902, 4.169, 5.766], [2.411, 9.718, 8.362], [6.111, 6.217, 9.708], [6.595, 4.036, 5.106], [6.374, 4.145, 11.334], [0.008, 2.388, 6.658], [7.556, 8.419, 13.638], [5.961, 6.592, 12.315], [3.545, 7.968, 10.688], [0.049, 8.559, 10.976], [0.559, 6.25, 8.473], [9.084, 4.483, 5.705], [3.471, 9.3, 11.618], [1.488, 8.949, 7.276], [4.851, 3.474, 9.573], [8.576, 0.774, 6.125], [6.12, 1.372, 5.443], [6.996, 5.216, 7.406], [7.029, 0.372, 6.38], [2.785, 6.512, 10.692], [2.605, 8.134, 6.39], [6.599, 0.377, 8.004], [6.583, 7.89, 5.933], [1.329, 0.082, 18.93], [-0.168, 7.063, 20.318], [6.109, 3.52, 24.264], [1.19, -1.728, 22.458], [3.936, 1.796, 20.141], [2.301, 7.019, 22.74], [7.795, 0.022, 20.59], [8.967, 1.77, 22.26], [1.234, 7.241, 16.718], [1.308, 3.517, 18.604], [2.628, 5.342, 18.602], [9.25, 1.786, 20.102], [3.667, 0.022, 24.229], [1.33, 6.946, 18.904], [-0.285, -1.732, 23.846], [3.72, -1.728, 22.264], [8.916, 0.021, 24.22], [2.304, 0.021, 22.749], [7.551, 3.519, 22.737], [8.914, 3.524, 24.216], [6.111, 7.015, 24.265], [7.774, -1.728, 18.658], [0.858, 0.02, 24.273], [4.966, -1.734, 23.85], [3.718, 1.769, 22.265], [2.628, 1.687, 18.625], [9.659, -0.132, 13.458], [6.437, 1.767, 22.458], [3.933, 5.241, 20.129], [4.964, 5.266, 23.843], [7.831, 5.26, 18.608], [4.965, 1.768, 23.85], [7.553, 0.018, 22.742], [7.804, 3.513, 20.585], [7.271, 0.563, 12.668], [1.188, 1.77, 22.459], [2.613, 3.52, 20.511], [5.092, 7.007, 20.401], [8.965, 5.268, 22.253], [6.437, -1.732, 22.455], [0.103, 1.731, 18.556], [5.361, 5.256, 18.523], [6.521, 0.013, 19.038], [-0.288, 1.769, 23.848], [6.518, 7.022, 19.028], [2.301, 3.521, 22.743], [0.857, 3.522, 24.267], [8.969, -1.727, 22.258], [7.798, 7.02, 20.585], [3.715, 5.267, 22.259], [6.11, 0.016, 24.269], [3.923, -1.733, 20.135], [2.582, 0.051, 20.605], [-0.169, -0.025, 20.344], [9.172, -1.73, 20.132], [-0.193, 3.521, 20.274], [5.36, 1.775, 18.512], [0.097, 5.297, 18.535], [9.393, 8.815, 15.821], [-0.288, 5.269, 23.84], [1.246, -0.196, 16.664], [1.184, 5.27, 22.448], [3.668, 7.017, 24.215], [7.551, 7.018, 22.735], [6.55, 3.521, 19.02], [-0.03, -1.711, 18.44], [6.435, 5.269, 22.448], [0.859, 7.016, 24.265], [9.253, 5.25, 20.095], [8.916, 7.02, 24.21], [3.666, 3.522, 24.22], [2.504, -1.729, 18.742], [9.635, 1.679, 16.028], [5.133, 3.516, 20.407], [1.458, 3.49, 16.692], [3.309, 5.568, 15.998], [7.836, 1.774, 18.598], [0.452, 8.784, 16.708], [9.191, 8.819, 14.094], [3.461, 1.354, 16.187], [3.947, 5.457, 11.084], [9.585, 4.669, 11.784], [2.585, 6.984, 20.592], [5.09, 0.032, 20.407], [1.547, 1.629, 12.602], [5.33, -1.726, 18.566], [9.676, 5.397, 15.883]]}, "run_times": ["melt and quench of 2 cells with the learned potential PET-MAD, 64 runs (159 atoms): 2,054 to 6,371 s each on 4 vCPUs (AMD EPYC, Intel Xeon).", "r²SCAN relaxation, 125 runs (159 atoms): 105 to 773 s each on 16 vCPUs (AMD EPYC, Intel Xeon).", "HSE06 single point, 4 runs (159 atoms): 440 to 1,208 s each on 16 vCPUs (AMD EPYC, Intel Xeon)."]}